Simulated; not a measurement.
{"formula": "AlTaS4", "space_group": "P2/m", "property": "band gap under pressure", "method": {"name": "r²SCAN+rVV10, from cells of slightly less and more volume with the shape and atoms relaxed, at 0 K", "program": "dft", "known_error": "In our tests of r²SCAN on nine mostly stiff crystals without moments, the gap's dE/d ln V was on average 1.0 eV from the measured one and its dE/dP 7 meV per GPa, though a soft crystal's error per GPa can be many times that."}, "notes": ["Its molecules, chains or layers are only weakly bound to one another, so the modulus, and any slope per GPa, is rough.", "The slopes leave out spin–orbit coupling, which can change them."], "caution": "The crystal's structure or ground state is in some doubt; see the notes after the results.", "structure": {"cell": {"a": 6.035, "b": 3.431, "c": 6.254, "beta": 109.13}, "sites": [["Al", "1a", 0, 0, 0], ["Ta", "1e", 0.5, 0.5, 0], ["S", "2m", 0.2567, 0, 0.7553], ["S", "2n", 0.237, 0.5, 0.2262]], "relaxed_in": "r²SCAN+rVV10", "starting_structure": "a calculated one from the Alexandria database"}, "values": {"gap_slope_with_pressure_meV_per_GPa": -102, "gap_slope_with_log_volume_eV": 3.07, "least_direct_gap_slope_with_log_volume_eV": 3.07, "hydrostatic_bulk_modulus_GPa": 29.9}, "ground_state": {"method": "r²SCAN+rVV10", "program": "dft", "energy_above_hull_meV_per_atom": 47, "band_gap_eV": 0.17, "band_gap_with_spin_orbit_eV": 0.15, "magnetic_order": "none"}, "notes_on_the_results": {"notes": ["With 1% less and more volume (steps of 0.01 in ln V), and the shape and atoms relaxed, the pressure changes by +0.32 and −0.28 GPa, which is a bulk modulus of 29.9 GPa. Each 1% of volume changes a by 0.14%, b by 0.11% and c by 0.69%, and the angles too.", "The r²SCAN+rVV10 gap changes by −33 meV when squeezed and by +29 meV when stretched, so dE/d ln V is 3.07 eV and dE/dP is −102.4 meV per GPa.", "The gap stays direct, so the least direct gap has nearly the same slope.", "The remaining notes are on the crystal's structure and ground state.", "In r²SCAN+rVV10, a gap as narrow as this crystal's is often half the real one, or less."]}, "run_times": {"this_property": ["r²SCAN+rVV10 relaxation in a fixed cell, 9 runs (6 atoms, 324 k-points): from 5 s (1 step) to 15 s (4 steps) on 16 vCPUs (AMD EPYC), summing to 74 s.", "r²SCAN+rVV10 single point with band energies, 3 runs (6 atoms): from 5 s to 8 s (both of those: 180 k-points, bands at 295 k-points) on 16 vCPUs (AMD EPYC), summing to 19 s.", "Together these used 25 vCPU-minutes."]}}